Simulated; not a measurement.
{"formula": "NiCoV4O12", "space_group": "P1", "property": "orbital make-up of the electronic states", "method": {"name": "r²SCAN+U (U = 2.4 eV on Ni, 2.3 eV on Co and 1 eV on V), with Löwdin's projections of the states", "program": "our DFT code", "known_error": "In our tests on eleven compounds of Cr to Ni, VASP's U, which acts on other orbitals than our DFT code's, gave the d states 1 to 9 points more of the valence edge, in one made the lowest empty state another band's, and moved the d states' centre up by up to 0.4 eV and the anion's p down by up to 0.6 in the five where those were compared, while another choice of orbitals often changes a share by 10 to 60% of itself."}, "notes": ["Our DFT code projects the states on free atoms' orbitals, made orthogonal by Löwdin's method, and our own script averages over energy, so counts and shares are approximate.", "A shell's centre is the mean energy of the middle 80% of its filled states, over all its element's atoms, and its marks are the means around their 10% and 90% points. Its count includes its share of the bonds, so a formally empty shell has one too.", "What a shell has below the lowest energy that is counted, as in the 2s bands of N, O and F, is left out, so its count can be short.", "Energies are from the valence-band top, and states are counted down to −12 eV. A shell may have gaps between its marks, so its centre is a mean and needn't be a level. Weight in a distant band can pull a mark far out, and the centre too.", "The U lowers the filled states of the shell that it acts on and raises the empty ones, so these figures depend on its size.", "The shares of the highest filled and the lowest empty state are means over any states that are degenerate with them. Those within 0.3 eV can differ, since a flatter band nearby can outweigh that state.", "The rest of the states lies in shells that aren't named, such as most elements' outer s, or in no orbital, as between the atoms. Most metals' empty p shells aren't projected on, so their neighbours' counts and shares take in part of that weight.", "The remaining notes are on the crystal's structure and ground state.", "In our tests on oxides, the gap in r²SCAN with a U missed measured ones by 0.5 eV on average, and was about as often too wide as too narrow.", "r²SCAN+U can choose the wrong magnetic order, or give one to a crystal that really has none.", "With a U, an order of the d orbitals can distort a crystal far more than it really does."], "caution": "The crystal's structure or ground state is in some doubt; see the notes after the results.", "structure": {"cell": {"a": 5.765, "b": 6.669, "c": 6.68, "alpha": 83.71, "beta": 74.64, "gamma": 74.41}, "sites": [["Ni", "1a", 0, 0, 0], ["Co", "1a", 0.4986, 0.1683, 0.8318], ["V", "1a", 0.008, 0.8795, 0.5273], ["V", "1a", 0.4943, 0.2857, 0.3044], ["V", "1a", 0.5063, 0.6967, 0.711], ["V", "1a", 0.9907, 0.4718, 0.1236], ["O", "1a", 0.0267, 0.9965, 0.2958], ["O", "1a", 0.1058, 0.2803, 0.9519], ["O", "1a", 0.1953, 0.4321, 0.2881], ["O", "1a", 0.3053, 0.7298, 0.5449], ["O", "1a", 0.384, 0.8893, 0.8815], ["O", "1a", 0.4777, 0.165, 0.5341], ["O", "1a", 0.527, 0.4655, 0.8295], ["O", "1a", 0.6135, 0.1167, 0.1107], ["O", "1a", 0.6935, 0.4533, 0.2708], ["O", "1a", 0.8043, 0.7149, 0.5659], ["O", "1a", 0.8947, 0.0502, 0.7195], ["O", "1a", 0.9715, 0.7039, 0.0074]], "relaxed_in": "r²SCAN+U (U = 2.4 eV on Ni, 2.3 eV on Co and 1 eV on V)", "starting_structure": "a calculated one from the Materials Project"}, "values": {"filled_shells": {"Ni 3d": {"electrons_per_atom": 8.1, "centre_eV": -2.79, "lower_mark_eV": -5.3, "upper_mark_eV": -1.0}, "Co 3d": {"electrons_per_atom": 7.1, "centre_eV": -2.45, "lower_mark_eV": -5.1, "upper_mark_eV": -0.2}, "V 3d": {"electrons_per_atom": 2.9, "centre_eV": -3.93, "lower_mark_eV": -5.2, "upper_mark_eV": -1.9}, "O 2p": {"electrons_per_atom": 4.8, "centre_eV": -3.02, "lower_mark_eV": -5.0, "upper_mark_eV": -1.1}}, "shares_within_0.3_eV_of_the_valence_band_top_percent": {"Co 3d": 69, "O 2p": 24, "V 3d": 4, "Ni 3d": 1, "the rest": 1}, "shares_within_0.3_eV_of_the_conduction_band_bottom_percent": {"V 3d": 73, "O 2p": 19, "Ni 3d": 3, "Co 3d": 2, "the rest": 4}, "shares_of_the_highest_filled_state_percent": {"Co 3d": 65, "O 2p": 31, "V 3d": 3, "Ni 3d": 1, "the rest": 1}, "shares_of_the_lowest_empty_state_percent": {"V 3d": 77, "O 2p": 19, "the rest": 3}, "other_spins_edge_below_the_valence_band_top_eV": 0.38, "other_spins_edge_above_the_conduction_band_bottom_eV": 0.03, "top_and_bottom_have_opposite_spins": true}, "ground_state": {"method": "r²SCAN+U", "program": "our DFT code", "energy_above_hull_meV_per_atom": 0, "magnetic_order": "ferromagnetic", "kind_of_order_is_decided_in_this_method": false}, "notes_on_the_results": {"notes": ["The remaining notes are on the crystal's structure and ground state.", "The crystal's structure is within 0.1 Å of space group C2.", "The crystal's relaxation began in space group C2 with 18 atoms in the primitive cell, and didn't keep that symmetry.", "The magnetic order is undecided, since the lowest states are too close to rank with confidence.", "The gap depends on the order: in r²SCAN+U and on the same k-points, another state, with opposed spins and no net moment, has a gap that is 0.08 eV wider.", "The electrons with a U may settle in several states, and this is the lowest that a search found in this cell."]}, "run_times": {"this_property": ["Our DFT code, r²SCAN+U single point with density of states (18 atoms, 80 k-points, 891-point k-mesh for the density of states, spin-polarised): 2.9 min on 16 vCPUs (AMD EPYC)."]}}